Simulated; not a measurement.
{"formula": "CsWBr6", "space_group": "R3m", "property": "refractive index and optical absorption", "method": {"name": "r²SCAN+U+rVV10 by independent particles, moved to HSE06's gap, without excitons, local fields, phonons or spin–orbit coupling", "program": "dft", "known_error": "We have no test on magnets, and in our tests on 54 other crystals with direct gaps over 1.2 eV, it missed the refractive index measured below the gap by 3% on average."}, "notes": ["In a magnet one shift for all transitions is crude, and those within an ion's own shell, which colour many such crystals, are missing. If p, d or f levels of W form a band edge, spin–orbit coupling mixes them, which can brighten a weak or forbidden transition, though not one that parity forbids.", "Spin–orbit coupling, which is left out, may change the gap and this spectrum.", "The onsets share the error of HSE06's gap. In our one test on a magnet of a 4d or 5d metal HSE06's gap was about 2 eV wider than the measured one, and in 44 magnetic insulators of 3d metals it missed by 0.7 eV on average.", "Coordinates of k are in the reciprocal axes of the conventional cell.", "The remaining notes are on the crystal's structure and ground state.", "The magnetic orders were compared without spin–orbit coupling, which is strong on W, and can change which is lowest.", "r²SCAN+U+rVV10 can choose the wrong magnetic order, or give one to a crystal that really has none.", "With a U, an order of the d orbitals can distort a crystal far more than it really does."], "caution": "Some of these results are doubtful; see the notes after them.", "values": {"refractive_index_at_long_wavelengths": 2.22, "electronic_permittivity": 4.92, "refractive_index_at_589_nm": 2.23, "refractive_index_at_589_nm_by_polarisation": {"across c": 2.2, "along c": 2.29}, "abbe_number": null, "onset_of_direct_absorption_at_1_per_μm_eV": 1.24, "onset_above_band_gap_eV": 0.21, "onset_of_direct_absorption_at_10_per_μm_eV": 1.27, "direct_absorption_at_589_nm_per_μm": 16, "efficiency_of_an_ideal_solar_cell_0.5_μm_thick_by_direct_absorption_percent": 23.6}, "structure": {"cell": {"a": 7.462, "c": 18.19}, "sites": [["Cs", "3a", 0, 0, 0], ["W", "3a", 0, 0, 0.2493], ["Br", "9b", 0.1587, 0.8413, 0.3286], ["Br", "9b", 0.1742, 0.8258, 0.8375]], "relaxed_in": "r²SCAN+U+rVV10 (U = 3 eV on W)", "starting_structure": "a calculated one, made by putting other elements into a structure from the Materials Project or the Crystallography Open Database and relaxing it with the learned potential PET-OMat"}, "ground_state": {"method": "r²SCAN+U+rVV10", "program": "dft", "energy_above_hull_meV_per_atom": 40, "magnetic_order": "ferromagnetic"}, "notes_on_the_results": {"notes": ["Those differ slightly, which adds to the error of any difference between the runs, and can by itself fail a check.", "Every transition is moved down by 0.02 eV, which makes the least direct gap 1.24 eV, as in HSE06. The band gap in HSE06 is 1.03 eV, and without phonons nothing is absorbed between the two.", "The transition across r²SCAN+U+rVV10's least direct gap, at a point near k = (0, 0.47, 0.17), is weak: its Kane energy 2|p|²/m is 0.11 eV, as a mean over polarisations (0.00 across c and 0.34 along c). No transition at that point up to 3.0 eV higher has a mean Kane energy of 1 eV. But absorption is strong just above that gap, so the transition across the least direct gap doesn't describe the edge.", "Up to 8 eV, the mean ε₂, smoothed by 0.1 eV, has peaks of 3.2 at 2.0 eV, 4.1 at 2.7 eV, 3.1 at 5.1 eV and 3.1 at 6.6 eV.", "Light of 589 nm lies above the direct gap, so the index there is the real part of a complex one, which we haven't tested and which can change fast with the wavelength. The mean index doesn't rise from 656 nm to 486, where it is 2.66 and 2.35, so it has no Abbe number.", "Sunlight (AM1.5G) offers 46.5 mA/cm² above the band gap of 1.03 eV, of which a film 500 nm thick on a mirror, with no reflection at its front, absorbs 34.9 by direct transitions. With only the radiative loss of a perfect absorber with that gap, a film's efficiency would be 23.6%.", "The remaining notes are on the crystal's structure and ground state.", "The crystal's structure is within 0.1 Å of space group F-43m.", "The crystal's relaxation began in space group F-43m with 8 atoms in the primitive cell, and didn't keep that symmetry.", "Another structure of this formula, one built by analogy with a form of CsWCl₆, in space group C2/c, lies 37 meV per atom below the crystal.", "The gap in r²SCAN+U+rVV10 may be too narrow, but a U on Mo or W can also open a gap in a crystal that is really a metal."]}, "run_times": {"this_property": ["HSE06 single point with band energies, 2 runs (8 atoms, 3×3×3 k-mesh, bands at 5 k-points, spin-polarised): 22 to 38 s each on 16 vCPUs.", "PBEsol+U single point, 2 runs (8 atoms, 2×2×2 k-mesh, spin-polarised): 12 to 30 s each on 4 vCPUs (Intel Xeon).", "PBEsol+U search for the lowest filling of the orbitals (8 atoms, 2×2×2 k-mesh, spin-polarised, light settings): 74 s on 4 vCPUs (Intel Xeon).", "PBEsol+U single point (8 atoms, 2×2×2 k-mesh, spin-polarised): 10 s on 4 vCPUs (Intel Xeon).", "r²SCAN+U+rVV10 single point with independent-particle optics (8 atoms, 128 k-points, 88 bands, k·p interpolation between the k-points, spin-polarised): 3.1 min on 4 vCPUs (Intel Xeon).", "r²SCAN+U+rVV10 single point with independent-particle optics (8 atoms, 128 k-points, 1 k-point for the optics, 20 empty bands, spin-polarised): 2.2 min on 4 vCPUs (Intel Xeon).", "Together these used 46 vCPU-minutes."]}}